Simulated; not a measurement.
{"formula": "Pt5SiAs", "space_group": "P4/mmm", "property": "plasma frequency and Fermi velocity", "method": {"name": "r²SCAN", "program": "The DFT code and BoltzTraP2 26.3.1", "known_error": "In our tests on 28 metals, its plasma frequencies missed the measured ones by 13% in the median and were mostly too high, most of all in the magnets Fe and FeSn, at 1.7 and 2.6 times the measured."}, "notes": ["BoltzTraP2 interpolated the bands from 2907 irreducible k-points. The sums over the Fermi surface are at 300 K, without spin–orbit coupling. The plasma frequency is Drude's, unscreened. All electrons are taken to have one mean free path λ, which isn't calculated. Correlations that make electrons heavier are left out."], "structure": {"cell": {"a": 3.901, "c": 7.185}, "sites": [["Pt", "1a", 0, 0, 0], ["Pt", "4i", 0, 0.5, 0.2962], ["Si", "1b", 0, 0, 0.5], ["As", "1c", 0.5, 0.5, 0]], "relaxed_in": "r²SCAN", "starting_structure": "a calculated one from the Alexandria database"}, "values": {"plasma_frequency_eV": 3.63, "rms_fermi_velocity_1e5_m_per_s": 3.71, "resistivity_times_mean_free_path_1e-16_ohm_m2": 15.3, "lowest_plasma_frequency_eV": 3.17, "highest_plasma_frequency_eV": 3.84, "resistivity_times_mean_free_path_along_best_axis_1e-16_ohm_m2": 14.5, "resistivity_times_mean_free_path_along_worst_axis_1e-16_ohm_m2": 17.2}, "ground_state": {"method": "r²SCAN", "program": "dft", "energy_above_hull_meV_per_atom": 166, "magnetic_order": "none"}, "notes_on_the_results": {"notes": ["The plasma frequency is 3.84 eV in the ab plane and 3.17 along c, with a root mean square of 3.63. On their own k-mesh, these sums have 0.57 states per eV and atom at the Fermi level.", "The resistivity times λ is 14.5 × 10⁻¹⁶ Ω m² in the ab plane and 17.2 along c, with a harmonic mean of 15.3."]}, "run_times": {"this_property": ["r²SCAN single point with band energies, 2 runs (7 atoms, 392 k-points): 18 s (bands at 75 k-points) and 21 s (bands at 192 k-points) on 4 vCPUs (Intel Xeon).", "r²SCAN single point with band energies, 8 runs (7 atoms, 392 k-points): from 8 s (bands at 320 k-points) to 25 s (bands at 1,454 k-points) on 16 vCPUs, summing to 1.9 min.", "BoltzTraP2, band interpolation and Boltzmann transport, 5 runs (7 atoms, 6 bands): from 4 s (75 irreducible k-points) to 61 s (2,907 irreducible k-points) on 4 vCPUs (AMD EPYC), summing to 85 s.", "Together these used 38 vCPU-minutes."]}}